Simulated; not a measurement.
{"formula": "Fe7Ir", "space_group": "P4/mmm", "property": "surface energy and work function", "of": {"face": "(0 0 1)", "terminations": ["2 Fe, with 2 Fe at 1.42 Å and FeIr at 2.90 Å beneath it as cut", "2 Fe, with FeIr at 1.48 Å beneath it as cut"]}, "method": {"name": "r²SCAN on a slab", "program": "dft", "known_error": "In our r²SCAN tests on four faces of Fe and Ni, work functions were 0.25 to 1.0 eV too low, and Fe's mean surface energy matched measurement; other magnets' are untested."}, "notes": ["The slab was started in the crystal's magnetic order, and no other was tried at the face.", "The surface stress is rough: in our test on one face of a metal, it went from 0.8 to 1.9 N/m with the mesh and the thickness.", "The moments are sizes, for each element's outermost atoms, however deep those lie. Each is within a sphere whose radius is about 0.4 of its atom's shortest bond, so a change in that bond at the face changes the value by that alone.", "The cut breaks 65.2 Fe–Fe (2.49 to 2.90 Å) and 5.9 Fe–Ir (2.90 Å) bonds per nm², for the two new faces together.", "The slab's two sides differ, so its energy and stress are their means, and any pair of numbers is in the order of the terminations.", "The slab is bare and stoichiometric. A learned potential (PET-OMat) chose its cut and starting positions, from which r²SCAN relaxed it, with its middle held. A reconstruction may have been missed, and no other thickness was tried.", "The values leave out spin–orbit coupling.", "The remaining notes are on the crystal's structure and ground state.", "The magnetic orders were compared without spin–orbit coupling, which is strong on Ir, and can change which is lowest.", "r²SCAN can give a metal moments that are too large, or that the real one lacks, and can choose the wrong order."], "values": {"mean_surface_energy_J_per_m2": 2.53, "work_function_eV": [3.72, 3.56], "mean_tensile_surface_stress_averaged_over_directions_N_per_m": 1.8, "outer_atoms_move_out_from_slab_middle_A": [{"Fe": -0.04}, {"Fe": -0.03}], "moment_within_spheres_of_topmost_atoms_μB": [{"Fe": 3.21, "Ir": 0.78}, {"Fe": 3.25, "Ir": 0.79}], "their_moment_within_spheres_in_the_crystal_μB": [{"Fe": 2.8, "Ir": 0.73}, {"Fe": 2.92, "Ir": 0.73}]}, "structure": {"cell": {"a": 4.107, "c": 5.793}, "sites": [["Fe", "1a", 0, 0, 0], ["Fe", "1b", 0, 0, 0.5], ["Fe", "1c", 0.5, 0.5, 0], ["Fe", "4i", 0, 0.5, 0.2444], ["Ir", "1d", 0.5, 0.5, 0.5]], "relaxed_in": "r²SCAN", "starting_structure": "a calculated one from the Open Quantum Materials Database", "slab": {"atoms": 16, "thickness_A": 11.6, "surface_cell": {"a": 4.11, "b": 4.11, "gamma": 90.0}}}, "ground_state": {"method": "r²SCAN", "program": "dft", "energy_above_hull_meV_per_atom": 0, "magnetic_order": "ferromagnetic"}, "run_times": {"this_property": ["The learned potential PET-OMat, first guess at the structure, which DFT may not use (8 atoms): 8 s on 4 vCPUs (AMD EPYC).", "The learned potential PET-OMat, screening and relaxations of candidate slabs, 3 runs (at most 96 atoms): from 38 s (1 face) to 2.7 min (13 faces) on 16 vCPUs (AMD EPYC), summing to 4.1 min.", "r²SCAN relaxation in a fixed cell, 5 runs (spin-polarised, cell with vacuum): from 39 s (16 atoms, 81 k-points, 4 steps) to 8.5 min (64 atoms, 30 k-points, 5 steps) on 16 vCPUs (Intel Xeon), summing to 19 min.", "r²SCAN single point, 10 runs (spin-polarised): from 22 s (8 atoms, 2,352 k-points) to 13 min (64 atoms, 56 k-points, cell with vacuum) on 16 vCPUs (Intel Xeon), summing to 32 min.", "Together these used 15 vCPU-hours.", "These runs were for 5 cuts of its faces together."]}}